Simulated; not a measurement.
{"formula": "Co2FeAl", "space_group": "P4/mmm", "property": "plasma frequency and Fermi velocity", "method": {"name": "r²SCAN", "program": "The DFT code and BoltzTraP2 26.3.1", "known_error": "In our tests on 28 metals, its plasma frequencies missed the measured ones by 13% in the median and were mostly too high, most of all in the magnets Fe and FeSn, at 1.7 and 2.6 times the measured."}, "notes": ["BoltzTraP2 interpolated the bands from 369 irreducible k-points. The sums over the Fermi surface are at 300 K, without spin–orbit coupling. The plasma frequency is Drude's, unscreened. All electrons are taken to have one mean free path λ, which isn't calculated. Correlations that make electrons heavier are left out.", "These are the figures of the magnetic order that is given, and can change much with that order.", "The remaining notes are on the crystal's structure and ground state.", "r²SCAN puts the magnetic metals Cr, Fe and Co too low in energy beside many of their compounds, so one that has been made can seem unstable, most of all where that element is among its competing phases.", "r²SCAN can give a metal moments that are too large, or that the real one lacks, and can choose the wrong order."], "structure": {"cell": {"a": 2.843, "c": 5.649}, "sites": [["Co", "2g", 0, 0, 0.241], ["Fe", "1c", 0.5, 0.5, 0], ["Al", "1d", 0.5, 0.5, 0.5]], "relaxed_in": "r²SCAN", "starting_structure": "a calculated one from the Open Quantum Materials Database"}, "values": {"plasma_frequency_eV": 5.3, "rms_fermi_velocity_1e5_m_per_s": 7.51, "resistivity_times_mean_free_path_1e-16_ohm_m2": 13.6, "lowest_plasma_frequency_eV": 5.22, "highest_plasma_frequency_eV": 5.45, "resistivity_times_mean_free_path_along_best_axis_1e-16_ohm_m2": 13.4, "resistivity_times_mean_free_path_along_worst_axis_1e-16_ohm_m2": 14.0, "spin_polarisation_of_current_percent": 80}, "ground_state": {"method": "r²SCAN", "program": "dft", "energy_above_hull_meV_per_atom": 34, "magnetic_order": "ferromagnetic"}, "notes_on_the_results": {"notes": ["The plasma frequency is 5.22 eV in the ab plane and 5.45 along c, with a root mean square of 5.30.", "The resistivity times λ is 13.4 × 10⁻¹⁶ Ω m² in the ab plane and 14.0 along c, with a harmonic mean of 13.6.", "The mean plasma frequency is 5.02 eV for the majority spin and 1.68 eV for the minority spin, which add in squares. In these sums the two spins have 0.17 and 0.05 states per eV and atom, with root-mean-square velocities of 8.07 and 5.09 × 10⁵ m/s. With one relaxation time, the current's spin polarisation is 80%, in favour of the majority spin.", "The remaining notes are on the crystal's structure and ground state.", "The crystal lies 34 meV per atom above another structure of this formula, one from the Materials Project in space group Fm-3m."]}, "run_times": {"this_property": ["r²SCAN single point with band energies, 3 runs (4 atoms, 4,624 k-points, spin-polarised): from 10 s (bands at 160 k-points) to 11 s (bands at 320 k-points) on 16 vCPUs (AMD EPYC), summing to 31 s.", "BoltzTraP2, band interpolation and Boltzmann transport, 2 runs (4 atoms, 7 bands): 11 s (369 irreducible k-points) and 12 s (160 irreducible k-points) on 4 vCPUs (Intel Xeon).", "Together these used 9.8 vCPU-minutes."]}}